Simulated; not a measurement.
{"formula": "La3Mg3IrPd2", "space_group": "P-62m", "property": "Mössbauer parameters", "of": {"nucleus": "193Ir"}, "method": {"name": "r²SCAN", "program": "dft", "known_error": "These runs use's own PAW data, which differ from the ground state's."}, "notes": ["Spin–orbit coupling is left out, which can move the gradients at and beside Ir. In our tests it moved some heavy elements' by next to nothing, and Bi's in Bi₂Se₃ by over half."], "values": {"sites": {"Ir": {"isomer_shift_mm_per_s": 1.63, "quadrupole_splitting_mm_per_s": 0.57, "Vzz_1e21_V_per_m2": 3.69, "asymmetry": 0, "Vzz_axis": "along c"}}}, "structure": {"cell": {"a": 7.602, "c": 4.251}, "sites": [["La", "3f", 0.4071, 0, 0], ["Mg", "3g", 0.7693, 0, 0.5], ["Ir", "1a", 0, 0, 0], ["Pd", "2d", "1/3", "2/3", 0.5]], "relaxed_in": "r²SCAN", "starting_structure": "a calculated one from the Open Quantum Materials Database"}, "ground_state": {"method": "r²SCAN", "program": "dft", "energy_above_hull_meV_per_atom": 19, "magnetic_order": "none"}, "notes_on_the_results": {"notes": ["The parameters are for atoms at rest. Velocities are for the γ ray of 73 keV. The splitting has the sign of eQVzz, for the ground level's tabulated quadrupole moment Q of +751 mb (Stone, IAEA, INDC(NDS)-0833, 2021).", "By Löwdin's projections in the DFT code, Ir's d orbitals hold 8.51 electrons, and dxy + dx²−y² − (dxz + dyz)/2 − dz² is −0.10, with z along the axis of Vzz. These counts move charge from anions to cations, so they compare only between sites with like neighbours, and to about 0.03 electron. A positive imbalance makes Vzz more positive, but uneven p orbitals, which aren't counted, often outweigh it.", "The isomer shift is against Ir metal, from the density at the nucleus by a straight line that is fitted to the measured shifts of 7 sites. So few sites make the known error itself unsure, and five of them are complex ions, which we calculated in salts of our own choice."]}, "run_times": {"this_property": ["r²SCAN single point with electric field gradients (9 atoms, 2,299 k-points): 2.7 min on 4 vCPUs (Intel Xeon).", "r²SCAN single point with electric field gradients on a coarser k-mesh as a check (9 atoms, 1,215 k-points): 1.9 min on 4 vCPUs (Intel Xeon).", "r²SCAN single point (9 atoms, 588 k-points): 46 s on 4 vCPUs (AMD EPYC).", "Together these used 21 vCPU-minutes."]}}